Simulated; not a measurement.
{"formula": "MnIrPtGa", "space_group": "I-4m2", "property": "orbital make-up of the electronic states", "method": {"name": "r²SCAN, with Löwdin's projections of the states", "program": "our DFT code", "known_error": "In our tests on 61 crystals, our DFT code and VASP agreed within 0.05 eV on a centre and 1 point on a share nine times in ten, but another choice of orbitals often changes a share by 10 to 60% of itself, and typically moves a centre by 0.1 eV, or by 0.3 for an early metal's d and 0.7 for a metal's p."}, "notes": ["Our DFT code projects the states on free atoms' orbitals, made orthogonal by Löwdin's method, and our own script averages over energy, so counts and shares are approximate.", "A shell's centre is the mean energy of the middle 80% of its filled states, over all its element's atoms, and its marks are the means around their 10% and 90% points. Its count includes its share of the bonds, so a formally empty shell has one too.", "Energies are from the Fermi level, and states are counted down to −12 eV, or −17 for Ga 4s and Ga 4p. A shell may have gaps between its marks, so its centre is a mean and needn't be a level. Weight in a distant band can pull a mark far out, and the centre too.", "Densities of states are of both spins, and are converged to about 5%, except beside narrow peaks and in dips. Those at the Fermi level are averaged over about 0.1 eV, so beside a steep edge they take in its tail.", "The rest of the states lies in shells that aren't named, such as most elements' outer s, or in no orbital, as between the atoms. Most metals' empty p shells aren't projected on, so their neighbours' counts and shares take in part of that weight.", "These states are calculated without spin–orbit coupling, which would split Ir 5d and Pt 5d.", "The remaining notes are on the crystal's structure and ground state.", "r²SCAN can give a metal moments that are too large, or that the real one lacks, and can choose the wrong order."], "values": {"filled_shells": {"Mn 3d": {"electrons_per_atom": 5.5, "centre_eV": -3.28, "lower_mark_eV": -5.5, "upper_mark_eV": -1.3}, "Ir 5d": {"electrons_per_atom": 8.2, "centre_eV": -3.02, "lower_mark_eV": -5.7, "upper_mark_eV": -1.1}, "Pt 5d": {"electrons_per_atom": 9.0, "centre_eV": -4.09, "lower_mark_eV": -6.1, "upper_mark_eV": -1.7}, "Ga 4s": {"electrons_per_atom": 1.2, "centre_eV": -7.91, "lower_mark_eV": -10.0, "upper_mark_eV": -2.4}, "Ga 4p": {"electrons_per_atom": 2.4, "centre_eV": -4.73, "lower_mark_eV": -7.5, "upper_mark_eV": -1.4}}, "states_at_the_fermi_level_per_eV_per_atom": 0.2, "mean_states_per_eV_per_atom_in_ranges_from_the_fermi_level": {"−1.5 to 0 eV": 0.57, "−0.3 to 0 eV": 0.18, "0 to 0.3 eV": 0.23, "0 to 1.5 eV": 0.46}, "shares_at_the_fermi_level_percent": {"Ir 5d": 32, "Mn 3d": 18, "Pt 5d": 17, "Ga 4p": 16, "Ga 4s": 1, "the rest": 15}, "states_at_the_fermi_level_per_eV_per_atom_of_its_element": {"Mn 3d": 0.15, "Ir 5d": 0.26, "Pt 5d": 0.14, "Ga 4s": 0.011, "Ga 4p": 0.13}}, "structure": {"cell": {"a": 4.043, "c": 6.967}, "sites": [["Mn", "2a", 0, 0, 0], ["Ir", "2c", 0, 0.5, 0.25], ["Pt", "2d", 0, 0.5, 0.75], ["Ga", "2b", 0, 0, 0.5]], "relaxed_in": "r²SCAN", "starting_structure": "a calculated one from the Alexandria database"}, "ground_state": {"method": "r²SCAN", "program": "our DFT code", "energy_above_hull_meV_per_atom": 9, "magnetic_order": "antiferromagnetic"}, "notes_on_the_results": {"notes": ["Within 1.5 eV of the Fermi level the density of states, per eV and atom and averaged over about 0.1 eV, is highest (1.04) at +1.45 eV. Within 1.5 eV of the Fermi level it is lowest (0.17) at −0.15 eV."]}, "run_times": {"this_property": ["Our DFT code, r²SCAN single point with density of states (8 atoms, 405 k-points, 2,560-point k-mesh for the density of states, spin-polarised): 30 s on 16 vCPUs (AMD EPYC)."]}}